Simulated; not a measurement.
{"formula": "Li3SnSiO4(BO3)", "space_group": "P2_1/m", "property": "band gap", "method": {"name": "HSE06, without phonons or spin–orbit coupling, but for the values that name the coupling", "program": "dft", "known_error": "In our tests on crystals other than halides to which it gave 4 to 6 eV, HSE06 missed 14 measured band gaps by 0.4 eV on average, nearly always too narrow, and 28 edges of absorption by as much, either way."}, "notes": ["HSE06's band edges were sought on its k-mesh, at points where the ground state's bands lie at or near their edges, and where its own levels pointed to a narrower gap. So a place that symmetry doesn't fix is usually taken from those bands, and is only rough.", "The change that spin–orbit coupling makes to the gap is from HSE06 made self-consistent with it.", "Coordinates of k are in the reciprocal axes of the conventional cell."], "values": {"band_gap_eV": 5.61, "gap_type": "indirect, but nearly direct", "valence_top_at": "near k = (0.2, 0.34, −0.2)", "conduction_bottom_at": "Γ", "least_direct_gap_eV": 5.64, "least_direct_gap_at": "Γ", "band_gap_with_spin_orbit_eV": 5.61, "least_direct_gap_with_spin_orbit_eV": 5.64}, "structure": {"cell": {"a": 5.112, "b": 6.495, "c": 8.403, "beta": 96.23}, "sites": [["Li", "2e", 0.2184, 0.25, 0.0993], ["Li", "4f", 0.2736, 0.5162, 0.7515], ["Sn", "2e", 0.7925, 0.25, 0.68], ["Si", "2e", 0.2625, 0.25, 0.4197], ["B", "2e", 0.6839, 0.25, 0.9678], ["O", "2e", 0.1434, 0.25, 0.5896], ["O", "2e", 0.4977, 0.25, 0.8306], ["O", "2e", 0.5836, 0.25, 0.4588], ["O", "2e", 0.6097, 0.25, 0.1162], ["O", "2e", 0.9407, 0.25, 0.9272], ["O", "4f", 0.1622, 0.0597, 0.3027]], "relaxed_in": "r²SCAN", "starting_structure": "a calculated one from the Alexandria database"}, "ground_state": {"method": "r²SCAN", "program": "dft", "energy_above_hull_meV_per_atom": 69, "band_gap_eV": 4.49, "band_gap_with_spin_orbit_eV": 4.49, "magnetic_order": "none"}, "run_times": {"this_property": ["HSE06 single point with band energies, 2 runs (26 atoms): 14 s (18 k-points, bands at 1 k-point) and 24 s (24 k-points, bands at 5 k-points) on 16 vCPUs (Intel Xeon).", "HSE06+SOC single point with band energies (26 atoms, 18 k-points, bands at 1 k-point): 95 s on 16 vCPUs (Intel Xeon).", "Together these used 35 vCPU-minutes."]}}